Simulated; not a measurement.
{"step": "BH3* → BH2* + H*", "covered_by": "F*, 16 in the cell, or 14.6 a nm²", "face": "Ir(211)", "about": "Part of a network of reactions for the thermal atomic layer deposition of Ir on itself. The slab was cut from the crystal at rev-vdW-DF2's lattice (a = 3.859 Å), and is 8.5 Å thick, with its lowest 50% of atoms held. It has (111) terraces three atoms wide, between (100) steps. In rev-vdW-DF2's tests of this slab with Cl, CO and an adatom, a finer k-mesh than the energies' moved an energy of adsorption by up to 0.008 eV (0.4%), a wider cell (where the site was the same) by 0.009 eV (0.5%), and more held layers by 0.02 eV (1.2%), where the percentages are of those energies' mean size.", "method": "Plane-wave PAW DFT in our DFT code. rev-vdW-DF2 made the structures and vibrations, from starts that learned potentials proposed, and r²SCAN+rVV10, optB88-vdW and RPBE are single points on those structures. optB88-vdW is close kin to rev-vdW-DF2, so their agreement shows little. RPBE has no dispersion, so it binds large fragments too weakly, to the slab and to each other. A star marks what is adsorbed. Energies are electronic, with no zero-point energy unless they say so. PET-MAD ran with D3 dispersion. The slab is Ir72, with its lowest 36 atoms held, in a cell of 1.09 nm² by 25 Å, with a dipole correction. Its k-mesh is 2×2 shifted for structures and 3×3 shifted for energies, which are extrapolated from a Gaussian smearing of 0.2 eV. Each energy had a search for lower electronic states. rev-vdW-DF2's also tested for a magnet, and the other methods have spin only where it found one. In a bond or a structure the slab's atoms are marked (s) and the layer's (l), and z is from the slab's highest atom under the layer alone. Atoms count as bonded within 1.22 times the sum of their covalent radii plus 0.1 Å, and hollows of different stacking aren't told apart. Wavenumbers are with the slab held still, so by the reduced mass the stretch of a bond to one of its atoms is too low, by up to about half where that atom is much the lighter. The layer is held still too, so the stretch of a heavy atom's bond to one of its light atoms can be several times too low. The layer's copies are spectators, and whatever the equation names is added to them. Every structure has that same count, which stay whole on the slab but are arranged anew, and its energy is taken against the layer alone, as its own search arranged it, which needn't be the lowest way. What is added can squeeze the spectators into the rest of a small cell, which can cost more than on a wide face at this coverage. Only a metal atom that is added, bare or in a complex, may bond to spectators, and not if one of its ligands is their like. Any other bond to one counts as another species, and so as another step. Whether such a layer would form, or last at a process's temperature, isn't tested here. Each reactant and product is at its lowest found, in a cell of its own with the whole layer.", "the_layer_alone_in_rev-vdW-DF2": {"copies_by_their_bonds": {"F to 2 Ir": 10, "F to 1 Ir": 6}}, "search": "The learned potential PET-MAD began 18 scans and 40 guesses with the bonds half made, tried tops in 64 further arrangements of the spectators, and refined the lowest. Another search began from a low pose of BH3* that DFT had relaxed, and DFT also tried pulling that apart. DFT tried only the lowest few paths, and a lower one may exist. Moves between sites, of the spectators too, are taken to be faster than the step.", "known_errors": ["Against 15 barriers of small molecules on Ru, Rh, Ir and NiAl, derived from measurements (three are those of functionals that match molecular beams, one of them RPBE), the mean absolute error was 0.41 eV (46% of the mean size) in rev-vdW-DF2, 0.50 (55%) in r²SCAN+rVV10, 0.35 (39%) in optB88-vdW and 0.16 (18%) in RPBE. On average rev-vdW-DF2 put the 7 from the gas 0.56 eV (77%) too low, the 5 splittings on the surface 0.29 eV (31%) too low and the 3 recombinations 0.28 eV (22%) too high. In rev-vdW-DF2, 29 differences between them of over 0.2 eV (0.87 on average) were 58% off, and 86% had the right sign. So rev-vdW-DF2 missed our pass mark (0.2 eV and 25%, with differences under 50% off and 85% right in sign). RPBE met it. Trends between faces are barely tested. No measured case had a halogen, a precursor or a large ligand, or was on Mo or a silicide.", "That check is of clean faces. Among spectators only two values were checked, water's binding among O on Ru and CO's barrier to burning among O on Rh (with 0.44 of a layer, against the measured 0.5), and the mean absolute error was 0.18 eV (20% of the mean size) in rev-vdW-DF2, 0.33 (37%) in r²SCAN+rVV10, 0.18 (21%) in optB88-vdW and 0.27 (30%) in RPBE. These are too few for a pass.", "A lower arrangement may exist. A fragment that is no step's reactant has seldom had such a start.", "Of 161 random states and tops on covered faces, a search twice as long from another seed found one lower by over 0.1 eV for 29 (18%), by 1.12 eV at most, and only a higher one for 25. It found one for 1 of the 2 that had none.", "In 14 random cases with no spin in the narrower cells, VASP's r²SCAN+rVV10 gave the saddles' heights over their two ends within 0.008 eV of this program's on average (1.0% of their mean size), and 0.04 eV at worst."], "outcome": "The top is a saddle that was converged on DFT's forces, with a negative curvature along its mode. DFT relaxations from its two sides gave the structures before and after it. Those could stop at 0.05 eV/Å, so either may be a shelf and no true minimum. The saddle's mode hardly changes the reacting B–H distance, so it's mainly another motion, such as a turn, a slide or an approach to the slab.", "top_above_the_reactants_eV": {"covered": {"rev-vdW-DF2": 0.27, "r²SCAN+rVV10": 0.34, "optB88-vdW": 0.26, "RPBE": 0.25, "range": "0.09 eV, 32% of their mean size (0.08 eV without RPBE)"}}, "top_above_the_free_molecule_eV": {"covered": {"r²SCAN+rVV10": -1.98, "optB88-vdW": -1.17, "RPBE": -0.38, "signs": "agree"}}, "top_above_the_products_eV": {"covered": {"rev-vdW-DF2": 0.74, "r²SCAN+rVV10": 0.83, "optB88-vdW": 0.74, "RPBE": 0.62, "range": "0.21 eV, 29% of their mean size (0.09 eV without RPBE)"}}, "reaction_energy_eV": {"covered": {"rev-vdW-DF2": -0.46, "r²SCAN+rVV10": -0.49, "optB88-vdW": -0.48, "RPBE": -0.37, "range": "0.12 eV, 27% of their mean size (0.03 eV without RPBE)", "signs": "agree"}, "clean": {"rev-vdW-DF2": -0.77, "r²SCAN+rVV10": -0.91, "optB88-vdW": -0.74, "RPBE": -0.8}}, "rates": {"about": "By transition-state theory, at kT/h over the highest in free energy of the top and the two sides, with no tunnelling, diffusion or count of equivalent paths. Where two fragments meet, a constant is per site, and is to be multiplied by both coverages. The adsorbate's atoms vibrate harmonically on a rigid slab, with imaginary modes and those under 50 cm⁻¹ raised to that, which understates the entropy of what is loosely bound. They leave out the layer's own vibrations and the entropy of its arrangements.", "°C": [200, 300, 400], "forward": {"rev-vdW-DF2_zero_point_change_to_the_top_eV": -0.02, "rev-vdW-DF2_prefactor_over_the_top_at_300_°C_per_s": "7.6e+12", "log10_rate_constant_per_s": {"rev-vdW-DF2": [10.1, 10.6, 11.0], "r²SCAN+rVV10": [9.4, 10.1, 10.5], "optB88-vdW": [10.3, 10.7, 11.1], "RPBE": [10.4, 10.8, 11.2], "range": [1.0, 0.7, 0.7], "range_without_RPBE": [0.9, 0.6, 0.6]}}, "backward": {"rev-vdW-DF2_zero_point_change_to_the_top_eV": 0.0, "rev-vdW-DF2_prefactor_over_the_top_at_300_°C_per_s": "5.5e+12", "log10_rate_constant_per_s": {"rev-vdW-DF2": [4.9, 6.3, 7.2], "r²SCAN+rVV10": [3.9, 5.5, 6.6], "optB88-vdW": [4.9, 6.3, 7.2], "RPBE": [6.2, 7.3, 8.1], "range": [2.3, 1.8, 1.5], "range_without_RPBE": [1.0, 0.8, 0.6]}}, "from_the_gas": {"about": "Of an ideal gas that is trapped at every collision, and then either leaves or takes this step, on 15 sites a nm². It assumes a free way to where the path begins, which may be a ready hole in the layer, so the real chance may be orders of magnitude lower.", "collisions_per_site_and_s_at_10_Pa": [22000.0, 20000.0, 18000.0], "log10_chance_per_collision_if_the_way_in_is_free": {"rev-vdW-DF2": [0.0, 0.0, 0.0], "r²SCAN+rVV10": [0.0, 0.0, 0.0], "optB88-vdW": [0.0, 0.0, 0.0], "RPBE": [-0.3, -0.7, -1.1], "range": [0.3, 0.7, 1.1], "range_without_RPBE": [0.0, 0.0, 0.0]}}}, "in_rev-vdW-DF2": {"apart": {"BH3*": "B to 3 Ir; H to 1 Ir (×2)", "BH2*": "B to 3 Ir; H to 1 Ir", "H*": "H to 1 Ir"}, "along_the_path": {"before": {"eV_against_the_top_on_the_structures_mesh": -0.04, "parting_B1–H2_Å": 1.42, "bonded": "B to 3 Ir; H to 1 Ir (×2)"}, "top": {"eV_against_the_top_on_the_structures_mesh": 0.0, "parting_B1–H2_Å": 1.39, "bonded": "B to 3 Ir; H to 1 Ir (×2)"}, "after": {"eV_against_the_top_on_the_structures_mesh": -0.09, "parting_B1–H2_Å": 1.68, "bonded": "B to 3 Ir; H to 1 Ir (×2)"}}, "at_the_top": {"bonds_to_the_slab_Å": {"B1–Ir(s)": [2.1, 2.18, 2.25], "H2–Ir(s)": [1.71], "H3–Ir(s)": [1.69]}, "own_bonds_Å": {"B1–H2": 1.39, "B1–H3": 1.45, "B1–H4": 1.2}, "bader_charge_e": 0.39, "bader_charges_e": {"B1": 1.15, "H2": -0.21, "H3": -0.14, "H4": -0.41}, "work_function_eV": {"the_layer_alone": 7.88, "with_it": 7.51}, "wavenumbers_cm-1": "320 370 434 537 592 640 680 1074 1372 1708 1837 2537", "to_the_nearest_spectators_Å": ["H2–F(l) 2.09", "H3–F(l) 2.36", "H3–F(l) 2.39"], "structure_Å": "B1 0.00 0.00 1.18; H2 -0.53 1.22 1.56; H3 -0.99 -0.95 0.74; H4 0.06 -0.45 2.30; Ir(s) -0.60 -0.54 -0.84; Ir(s) 1.75 0.23 0.05; Ir(s) -0.28 1.91 0.02; F(l) -1.58 3.03 1.71; F(l) -3.24 -1.65 0.49; F(l) -1.18 -3.32 0.49"}}, "notes": ["On the clean face's lowest proposed path DFT found no saddle, as it only falls towards the products, so there is no top to compare."], "doubts": ["The barrier to getting through the layer from the gas has no estimate here, and may be what limits this step.", "Some of these results are doubtful; see the notes after them."], "notes_on_the_results": {"doubts": ["In rev-vdW-DF2 2 of 3 starts of BH3* on the clean face didn't stay as they were. The lowest of those became BH* + 2 H*, 1.56 eV below the given state, which may be short-lived.", "In rev-vdW-DF2 1 of 3 starts of BH2* on the clean face didn't stay as they were. The lowest of those became BH* + H*, 0.32 eV below the given state, which may be short-lived.", "On a rigid slab the saddle has no imaginary mode, so its lowest one is left out of the rates."]}, "run_times": ["a search for a fragment's layers with the learned potential PET-MAD (98 atoms): 3,313 s on 16 vCPUs (AMD EPYC).", "anneals by molecular dynamics, and relaxations with a learned potential, and not DFT (88 atoms): 56 s on one shared H100.", "relaxations with a learned potential, and not DFT (88 atoms): 1 s on one shared H100.", "rev-vdW-DF2 relaxation of a slab in our DFT code, 5 runs (88 atoms): 73 to 322 s each on 16 vCPUs (AMD EPYC, Intel Xeon).", "rev-vdW-DF2 single point on a slab in our DFT code, with a search for lower electronic states, 3 runs (88 to 92 atoms): 56 to 609 s each on 16 vCPUs (AMD EPYC).", "a search for a fragment's poses with the learned potential PET-MAD (76 atoms): 160 s on 16 vCPUs (AMD EPYC).", "a search for a step's saddles with the learned potential PET-MAD, 3 runs (76 to 92 atoms): 962 to 2,972 s each on 16 vCPUs (AMD EPYC, Intel Xeon).", "a search for a fragment's poses among spectators with the learned potential PET-MAD (92 atoms): 800 s on 16 vCPUs (AMD EPYC).", "rev-vdW-DF2 search for a saddle and its ends in our DFT code, with the learned potential PET-MAD choosing the steps, 3 runs (92 atoms): 414 to 1,561 s each on 16 vCPUs (AMD EPYC, Intel Xeon).", "r²SCAN+rVV10 single point on a slab in our DFT code, with a search for lower electronic states, 2 runs (88 to 92 atoms): 198 to 439 s each on 16 vCPUs (AMD EPYC, Intel Xeon).", "optB88-vdW single point on a slab in our DFT code, with a search for lower electronic states, 2 runs (88 to 92 atoms): 57 to 119 s each on 16 vCPUs (AMD EPYC, Intel Xeon).", "RPBE single point on a slab in our DFT code, with a search for lower electronic states, 2 runs (88 to 92 atoms): 63 to 154 s each on 16 vCPUs (AMD EPYC, Intel Xeon).", "rev-vdW-DF2 force constants of an adsorbate by finite differences in our DFT code (92 atoms): 433 s on 16 vCPUs (AMD EPYC)."]}